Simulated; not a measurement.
{"material": "AlN with Ca on 8.33% of the cation sites and Ti on 8.33% of the cation sites, as a (0001) film at -1% biaxial strain", "series": ["AlN with 4 X on cation sites and 4 Ti on cation sites, in a cell of 48 formula units, as a film at -1% strain: the element X changes", "AlN with 4 Ca on cation sites and 4 Ti on cation sites, in a cell of 48 formula units, as a film: the strain changes", "AlN with 4 Ca on cation sites and 4 X on cation sites, in a cell of 48 formula units, as a film at -1% strain: the element X changes", "AlN with n Ca on cation sites and n Ti on cation sites, in a cell of 48 formula units, as a film at -1% strain: the number n changes"], "method": "Plane-wave PAW DFT in our DFT code, with static nuclei, in a neutral periodic cell of 48 formula units, Al40Ca4Ti4N48. Structures were searched with the learned potential PET-MAD, which also proposed the steps, and relaxed on r²SCAN+rVV10's forces at the k-point (¼, ¼, ¼). Values in r²SCAN, PBEsol and LDA are each relaxed again in that functional, on its own lattice, and HSE06's are single points on the r²SCAN+rVV10 structures. Energies, gaps and charges are taken on four k-points that include Γ, after a search for lower electronic states, which also tries spin in the main method, and in the others if the gap is narrow. A gap is between the last filled and the first empty level there, a defect's included. The smooth cutoff is centred at 570 eV, or 510 eV in HSE06. The film is a bulk cell with no surfaces, whose plane is held at this strain from the same composition's stress-free wurtzite phase (positive is tensile). Its height is free. The cations are in one fixed quasi-random arrangement. Coordinations are Hoppe's effective ones, with their weighted bond lengths. The dopants' and vacancies' sites aren't searched again in the reversed state, so it can differ in energy. Uniform reversal is a climbing elastic band on which the columns of atoms along c are held in step. The atoms are otherwise free. A barrier is its top over the starting state. That top wasn't tested for a second unstable direction, so a lower way may lie beside it. The polarisation is half the charge that a reversal moves along c, by Berry phases. Those phases, and the images' and the reversed state's energies, are at (¼, ¼, ¼). The steepest slope is the field along c at which the band's own path would run downhill throughout. Nothing is relaxed in a field, so it only estimates the intrinsic coercive field. Real films switch by nuclei and moving walls, at lower fields. The free path holds no atoms, and its barrier depends on the cell's size. It was searched with PET-MAD, on which its way between the saddles rests. The other methods have only the saddle that is highest in the main one.", "known_errors": ["The checks against measurements give mean differences, for r²SCAN+rVV10 unless another method is named. Our marks were set beforehand. A value's is in brackets, and changes between compositions or stresses have to be within 50% of their size, with 80% going the right way.", "The polarisation, against the remanent one of AlScN, AlBN, AlYN, AlGdN, GaScN and ZnMgO films: 7% off on 15 values (mark 10%); the changes are 37% off; 6 of 6 go the right way. This met our marks.", "The steepest slope of a uniform reversal's energy against its polarisation, in stress-free cells, against alloy films' coercive fields: 4.0 times as large on 9 values (mark 50%). This missed our marks. In clamped AlScN it's 6 times. Films switch by nuclei and moving walls.", "That slope's relative changes, against those of coercive fields: the changes are 39% off; 12 of 14 go the right way. This met our marks.", "Barriers have no measured values. Other dopants weren't checked, nor the effects of vacancies.", "VASP's r²SCAN+rVV10 differs by 1% on 6 barriers (of 228 meV per formula unit on average).", "In undoped crystals, on 24 barriers (of 409 meV per formula unit on average), the differences from the RPA are 3% for r²SCAN+rVV10, 4% for r²SCAN, 8% for PBEsol, 4% for LDA and 2% for HSE06.", "The free path is searched twice, the second time harder, and the lower sound one is kept. ", "Our DFT code warns that the Berry phases' mesh is coarse, but 2×2×4 k-points changed 7 polarisations by 0.2% at most.", "Another quasi-random arrangement of the dopants changed 12 uniform barriers by 4% on average, and 19 meV per formula unit at most."], "starting_state": {"r²SCAN+rVV10": {"a_A": 3.148, "c_A": 5.059, "c_over_a": 1.607, "mean_u": 0.3821, "least_and_most_buckling_of_a_column_A": [0.33, 0.69], "volume_per_cation_site_A3": 21.71, "by_element": {"Al": {"coordination": 3.9, "bond_A": 1.888, "bader_charge_e": 2.5}, "Ca": {"coordination": 4.0, "bond_A": 2.229, "bader_charge_e": 1.42}, "Ti": {"coordination": 4.0, "bond_A": 1.93, "bader_charge_e": 2.05}, "N": {"coordination": 3.7, "bond_A": 1.896, "bader_charge_e": -2.37}}, "mean_stress_in_the_plane_GPa": -4.0}, "gap_eV": {"r²SCAN+rVV10": 1.99, "HSE06": 2.95}}, "uniform_reversal": {"by the layered hexagonal structure": {"motion": "Each buckled layer flattens, and buckles the other way.", "barrier_meV_per_formula_unit": {"r²SCAN+rVV10": 442.8, "r²SCAN": 447.6, "PBEsol": 396.2, "LDA": 401.2, "HSE06": 438.9}, "polarisation_uC_per_cm2": {"r²SCAN+rVV10": 131.8, "r²SCAN": 131.6, "PBEsol": 130.8, "LDA": 132.7}, "steepest_slope_as_a_field_there_and_back_MV_per_cm": {"r²SCAN+rVV10": [36.9, 35.8], "r²SCAN": [36.8, 35.9], "PBEsol": [33.6, 32.8], "LDA": [35.0, 33.9]}, "reversed_state's_energy_meV_per_formula_unit": {"r²SCAN+rVV10": 15.1, "r²SCAN": 14.9, "PBEsol": 13.4, "LDA": 14.0}, "r²SCAN+rVV10": {"anions'_mean_travel_against_the_cations_A": 1.198, "effective_charge_of_an_anion_over_that_travel_e": -2.98, "images": {"charge_switched_uC_per_cm2": [0.0, 6.5, 18.2, 36.9, 64.6, 97.1, 131.9, 165.7, 198.4, 225.9, 245.7, 257.3, 263.6], "energy_meV_per_formula_unit": [0.0, 19.3, 75.9, 168.2, 293.3, 400.6, 442.7, 403.4, 300.2, 181.3, 86.3, 32.7, 15.1], "largest_force_left_eV_per_A": 0.04}}, "top": {"r²SCAN+rVV10": {"a_A": 3.148, "c_A": 4.528, "c_over_a": 1.438, "mean_u": 0.5009, "least_and_most_buckling_of_a_column_A": [-0.03, 0.0], "volume_per_cation_site_A3": 19.43, "by_element": {"Al": {"coordination": 3.3, "bond_A": 1.811, "bader_charge_e": 2.52}, "Ca": {"coordination": 4.4, "bond_A": 2.128, "bader_charge_e": 1.34}, "Ti": {"coordination": 4.0, "bond_A": 1.901, "bader_charge_e": 2.05}, "N": {"coordination": 3.3, "bond_A": 1.826, "bader_charge_e": -2.38}}, "mean_stress_in_the_plane_GPa": -36.9}, "gap_eV": {"r²SCAN+rVV10": 1.33, "HSE06": 2.19}}}}, "lowest_free_path_found": {"search": "PET-MAD relaxed 10 paths, towards 1 reversed state. The one that was kept, by its r²SCAN+rVV10 top, began as the route by the layered hexagonal structure, taken by single columns. It has 20 high summits in PET-MAD, of which r²SCAN+rVV10 refined 1.", "barrier_meV_per_formula_unit": {"r²SCAN+rVV10": 85.6, "r²SCAN": 81.6, "PBEsol": 82.7, "LDA": 86.6, "HSE06": 82.3}, "r²SCAN+rVV10": {"barrier_eV_per_cell": 4.11, "barrier_over_the_lowest_uniform_one": 0.19, "columns_at_the_top": {"under a fifth of the way": 12, "on their way": 1, "over four fifths of the way": 11}}, "top": {"r²SCAN+rVV10": {"a_A": 3.148, "c_A": 5.161, "c_over_a": 1.639, "mean_u": 0.4933, "least_and_most_buckling_of_a_column_A": [-0.69, 0.73], "volume_per_cation_site_A3": 22.15, "by_element": {"Al": {"coordination": 3.9, "bond_A": 1.882, "bader_charge_e": 2.5}, "Ca": {"coordination": 3.9, "bond_A": 2.233, "bader_charge_e": 1.43}, "Ti": {"coordination": 4.0, "bond_A": 1.919, "bader_charge_e": 2.04}, "N": {"coordination": 3.7, "bond_A": 1.889, "bader_charge_e": -2.37}}, "mean_stress_in_the_plane_GPa": -4.3}, "gap_eV": {"r²SCAN+rVV10": 1.97, "HSE06": 2.83}}}, "changes": {"from": "AlN with Ca on 8.33% of the cation sites and Ti on 8.33% of the cation sites, as a (0001) film at 0% biaxial strain", "the barrier to uniform reversal by the layered hexagonal structure, in meV per formula unit": {"r²SCAN+rVV10": 76.0, "r²SCAN": 74.4, "PBEsol": 74.2, "LDA": 77.5, "HSE06": 74.8, "methods_agree_on_the_sign": "yes"}, "the barrier on the lowest free path found, in meV per formula unit": {"r²SCAN+rVV10": 3.5, "r²SCAN": 2.9, "PBEsol": 4.2, "LDA": 4.9, "HSE06": 3.8, "methods_agree_on_the_sign": "yes"}, "the polarisation that reverses by the layered hexagonal structure, in μC/cm²": {"r²SCAN+rVV10": 5.0, "r²SCAN": 4.9, "PBEsol": 5.2, "LDA": 5.4, "methods_agree_on_the_sign": "yes"}}, "r²SCAN+rVV10_structure_at_the_top_by_the_layered_hexagonal_structure": {"cell_A": [[9.444, 0.0, 0.0], [0.0, 10.905, 0.0], [0.0, 0.0, 9.056]], "fractional_positions": {"Al": "0.0038 0.0006 0.9772; 0.1645 0.2464 0.9774; 0.9983 0.1651 0.2181; 0.1646 0.4133 0.2167; 0.9941 0.0005 0.4631; 0.1575 0.2506 0.4622; 0.9956 0.1660 0.7222; 0.1569 0.4054 0.7202; 0.0043 0.4998 0.9676; 0.1642 0.7548 0.9574; 0.0028 0.6678 0.2193; 0.1654 0.9188 0.2254; 0.9946 0.5011 0.4729; 0.1605 0.7481 0.4850; 0.9970 0.6634 0.7223; 0.1588 0.9227 0.7152; 0.3282 0.9994 0.9745; 0.4943 0.2514 0.9732; 0.3313 0.1693 0.2227; 0.4977 0.4143 0.2168; 0.5041 0.2504 0.4672; 0.3262 0.1626 0.7189; 0.3292 0.4969 0.9561; 0.5012 0.7474 0.9544; 0.4994 0.9208 0.2229; 0.5086 0.7487 0.4879; 0.5041 0.9252 0.7183; 0.8358 0.2554 0.9645; 0.6648 0.1678 0.2144; 0.6733 0.0005 0.4672; 0.8311 0.2488 0.4753; 0.6696 0.1631 0.7260; 0.8403 0.4167 0.7220; 0.6688 0.5015 0.9569; 0.8399 0.7456 0.9653; 0.8352 0.9185 0.2138; 0.6728 0.5024 0.4862; 0.8376 0.7539 0.4758; 0.6797 0.6737 0.7202; 0.8387 0.9173 0.7265", "Ca": "0.3338 0.0038 0.4706; 0.5094 0.4068 0.7245; 0.3339 0.6720 0.7221; 0.6657 0.0010 0.9704", "Ti": "0.3311 0.6660 0.2172; 0.3290 0.4920 0.4780; 0.8343 0.4157 0.2193; 0.6692 0.6692 0.2223", "N": "0.9995 0.0023 0.2198; 0.1615 0.2492 0.2146; 0.9955 0.1663 0.4677; 0.1515 0.4144 0.4604; 0.9971 0.0053 0.7212; 0.1599 0.2444 0.7255; 0.9956 0.1674 0.9730; 0.1666 0.4139 0.9764; 0.0034 0.5022 0.2189; 0.1654 0.7514 0.2190; 0.9980 0.6630 0.4665; 0.1444 0.9061 0.4628; 0.0021 0.4984 0.7222; 0.1426 0.7618 0.7247; 0.0041 0.6625 0.9754; 0.1645 0.9173 0.9792; 0.3312 0.0033 0.2146; 0.4987 0.2502 0.2203; 0.3295 0.1964 0.4662; 0.5109 0.4190 0.4604; 0.3287 0.9959 0.7314; 0.4982 0.2202 0.7214; 0.3304 0.1673 0.9762; 0.4976 0.4221 0.9821; 0.3299 0.4943 0.2345; 0.5004 0.7521 0.2228; 0.3347 0.6685 0.4638; 0.5215 0.9061 0.4621; 0.3132 0.4854 0.6993; 0.5270 0.7620 0.7213; 0.3315 0.6619 0.9813; 0.4778 0.9036 0.9797; 0.6693 0.0019 0.2274; 0.8341 0.2489 0.2229; 0.6682 0.1676 0.4635; 0.8330 0.4154 0.4652; 0.6753 0.0003 0.7097; 0.8322 0.2535 0.7184; 0.6676 0.1931 0.9766; 0.8372 0.4210 0.9770; 0.6632 0.4985 0.2195; 0.8391 0.7514 0.2234; 0.6735 0.6650 0.4632; 0.8351 0.9158 0.4661; 0.6932 0.5140 0.7248; 0.8404 0.7526 0.7185; 0.6698 0.6671 0.9798; 0.8555 0.9039 0.9747"}}, "run_times": ["one route's r²SCAN+rVV10 relaxations and elastic bands in our DFT code, with starts and steps from PET-MAD (96 atoms): 721 s on 8 vCPUs (AMD EPYC 9755).", "a search for paths with PET-MAD, and its r²SCAN+rVV10 saddles in our DFT code, 2 runs (96 atoms): 2,909 to 4,250 s each on 16 vCPUs (AMD EPYC 9755, Intel Xeon 6975P-C).", "r²SCAN+rVV10 single points in our DFT code, with a search for lower electronic states and Bader charges (96 atoms): 375 s on 8 vCPUs (AMD EPYC 9755).", "the phases, bands and saddle relaxed again in r²SCAN, in our DFT code, with steps from PET-MAD (96 atoms): 552 s on 8 vCPUs (AMD EPYC 9755).", "r²SCAN single points in our DFT code, with a search for lower electronic states (96 atoms): 175 s on 8 vCPUs (AMD EPYC 9755).", "the phases, bands and saddle relaxed again in PBEsol, in our DFT code, with steps from PET-MAD (96 atoms): 380 s on 8 vCPUs (AMD EPYC 9755).", "PBEsol single points in our DFT code, with a search for lower electronic states (96 atoms): 39 s on 8 vCPUs (AMD EPYC 9755).", "the phases, bands and saddle relaxed again in LDA, in our DFT code, with steps from PET-MAD (96 atoms): 425 s on 8 vCPUs (AMD EPYC 9755).", "LDA single points in our DFT code, with a search for lower electronic states (96 atoms): 37 s on 8 vCPUs (AMD EPYC 9755).", "HSE06 single points in our DFT code, with a search for lower electronic states (96 atoms): 53 s on one H100.", "r²SCAN+rVV10 single points in our DFT code, with a search for lower electronic states and Berry phases (96 atoms): 461 s on 8 vCPUs (AMD EPYC 9755).", "r²SCAN single points in our DFT code, with a search for lower electronic states and Berry phases (96 atoms): 372 s on 8 vCPUs (AMD EPYC 9755).", "PBEsol single points in our DFT code, with a search for lower electronic states and Berry phases (96 atoms): 92 s on 8 vCPUs (AMD EPYC 9755).", "LDA single points in our DFT code, with a search for lower electronic states and Berry phases (96 atoms): 98 s on 8 vCPUs (AMD EPYC 9755)."]}